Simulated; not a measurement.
{"formula": "NaNb10O18", "space_group": "P2_1/c", "property": "relaxed structure and formation energy", "method": {"name": "r²SCAN", "program": "dft", "known_error": "On oxides and halides in our tests, it missed measured formation enthalpies by 0.07 eV per atom and volumes by 1% on average. Its competing phases and elements may have used any of our builds. Put on one zero, their energies agreed within 0.13 meV per atom in nine of ten, but about one magnetic run in fifty ended in another state."}, "notes": ["DFT took every step of the relaxation. No distortion of lower symmetry was looked for, except any that an order of spins or orbitals brings, so the crystal may be unstable against one.", "The hull is built from a list of measured and predicted phases of these elements, in the same method. Most of those were relaxed by a learned potential and then loosely by DFT, which in a few left the potential's cell as it was.", "In our tests the cohesive energies of 22 transition metals missed by 0.4 eV per atom on average, and a compound carries its elements' errors in proportion.", "A label such as Nb1 counts that element's sites, in the structure's order.", "The formation energy is relative to bcc Na, bcc Nb and O₂ molecules.", "Our list of phases has no other structure of this formula, so none was compared.", "r²SCAN can choose the wrong magnetic order, or give one to a crystal that really has none."], "caution": "Some of these results are doubtful; see the notes after them.", "structure": {"cell": {"a": 7.851, "b": 9.34, "c": 10.313, "beta": 110.56}, "sites": [["Na", "2a", 0, 0, 0], ["Nb", "4e", 0.0038, 0.1157, 0.6688], ["Nb", "4e", 0.1795, 0.6299, 0.1223], ["Nb", "4e", 0.1967, 0.127, 0.4824], ["Nb", "4e", 0.3953, 0.1133, 0.2713], ["Nb", "4e", 0.3974, 0.6288, 0.4397], ["O", "4e", 0.0097, 0.2385, 0.8499], ["O", "4e", 0.1973, 0.7473, 0.4607], ["O", "4e", 0.2, 0.0066, 0.3027], ["O", "4e", 0.201, 0.5132, 0.304], ["O", "4e", 0.2034, 0.2475, 0.1473], ["O", "4e", 0.3934, 0.0089, 0.0986], ["O", "4e", 0.4007, 0.5039, 0.1081], ["O", "4e", 0.4123, 0.7337, 0.2746], ["O", "4e", 0.4173, 0.2442, 0.4313]], "relaxed_in": "r²SCAN", "before_relaxation": {"source": "a calculated one from the Materials Project", "space_group": "P2_1/c", "cell": {"a": 7.92, "b": 9.412, "c": 10.394, "beta": 110.52}, "sites": [["Na", "2a", 0, 0, 0], ["Nb", "4e", 0.004, 0.1162, 0.6684], ["Nb", "4e", 0.1796, 0.6296, 0.1224], ["Nb", "4e", 0.1961, 0.1268, 0.4817], ["Nb", "4e", 0.3953, 0.1134, 0.2718], ["Nb", "4e", 0.3973, 0.6287, 0.4397], ["O", "4e", 0.0094, 0.2385, 0.849], ["O", "4e", 0.1965, 0.7469, 0.4609], ["O", "4e", 0.1989, 0.0059, 0.3021], ["O", "4e", 0.2011, 0.5122, 0.304], ["O", "4e", 0.2027, 0.2468, 0.1463], ["O", "4e", 0.3945, 0.0085, 0.099], ["O", "4e", 0.4003, 0.5037, 0.1072], ["O", "4e", 0.4123, 0.7346, 0.2742], ["O", "4e", 0.4162, 0.2445, 0.4313]]}}, "values": {"formation_energy_eV_per_atom": -2.683, "energy_above_hull_meV_per_atom": 9, "cohesive_energy_eV_per_atom": 6.7, "band_gap_eV": 0.4, "gap_is_direct": false, "least_direct_gap_eV": 0.42, "density_g_per_cm3": 5.82, "volume_Å3_per_atom": 12.21, "magnetic_order": "ferromagnetic", "kind_of_order_is_decided_in_this_method": false, "net_moment_μB_per_formula_unit": 1.0, "dimensions_of_bonding": 3, "is_polar": false, "nearest_neighbours_Å": {"Nb–O": 1.94, "Na–O": 2.73}, "neighbours": {"Na": "12 O at 2.73 to 2.97 Å [NaO₁₂ cuboctahedron]", "Nb1, Nb2 and Nb3": "5 O at 2.02 to 2.26 Å and 4 Nb at 2.77 to 2.88 Å [NbO₅ square pyramid]", "Nb4": "6 O at 1.94 to 2.07 Å [NbO₆ octahedron, angles 81 to 98°]", "Nb5": "6 O at 1.98 to 2.14 Å [NbO₆ octahedron, angles 80 to 96°]", "O1, O3, O4 and O6": "3 Nb at 1.95 to 2.18 Å and 1 Na at 2.73 to 2.97 Å", "O2 and O5": "3 Nb at 1.99 to 2.10 Å and 1 Na at 2.89 to 2.91 Å", "O7": "3 Nb (1 at 1.94, 1 at 2.07 and 1 at 2.14 Å)", "O8": "3 Nb (1 at 2.00, 1 at 2.07 and 1 at 2.18 Å)", "O9": "3 Nb (1 at 1.98, 1 at 2.01 and 1 at 2.26 Å, the nearest two 138° apart)"}, "shortest_distances_of_other_pairs_Å": {"Na–Nb": 3.53}, "lowest_mixture_of_other_formulas": [{"formula": "Nb2O3", "space_group": "R-3", "share_of_atoms": 0.345, "formation_energy_eV_per_atom": -2.586, "structure_is_by_analogy": true}, {"formula": "NaNb3O6", "space_group": "Immm", "share_of_atoms": 0.345, "formation_energy_eV_per_atom": -2.708, "structure_is_by_analogy": true}, {"formula": "NbO2", "space_group": "I4_1/a", "share_of_atoms": 0.31, "formation_energy_eV_per_atom": -2.793, "structure_is_from": "the Materials Project"}], "energy_above_that_mixture_meV_per_atom": 9}, "notes_on_the_results": {"notes": ["Through its 12 O, Na shares faces with 6 Nb, edges with 6 Nb, and corners with 6 Nb. Through its 5 to 6 O, each Nb shares a face with 0 to 1 Na, edges with 0 to 1 Na and 0 to 3 Nb, and corners with 0 to 1 Na and 6 to 10 Nb (Nb–O–Nb 84 to 177°).", "Started from a learned potential's guess instead, DFT ends with 4 of the 58 atoms over 0.15 Å from the places that are given, by up to 0.17 Å for O, and with other spins. That is 78 meV lower for all 58 atoms together, though on another k-mesh.", "The relaxed crystal is itself among the listed phases, one from the Materials Project, and the Materials Project or the COD lists a sample in its space group.", "The magnetic order is undecided, since the lowest states are too close to rank with confidence.", "The band gap is indirect, from the zone-boundary point k = (0.5, 0, 0) to Γ. Both edges of the gap belong to the majority spin. The least direct gap within one spin lies at Γ. Here k is in the reciprocal axes of the conventional cell.", "In r²SCAN, a gap as narrow as this crystal's is often half the real one, or less."]}, "run_times": {"relaxation_and_ground_state": ["The learned potential PET-MAD, first guess at the structure, which DFT may not use (58 atoms): 14 s on 4 vCPUs (AMD EPYC).", "r²SCAN single point, 46 runs: from 14 s (58 atoms, 24 k-points, light settings) to 2.9 min (58 atoms, 48 k-points, spin-polarised, light settings) on 16 vCPUs (AMD EPYC), summing to 52 min.", "r²SCAN relaxation, 4 runs (58 atoms, spin-polarised): from 46 s (16 k-points, 7 steps) to 3.2 min (60 k-points, 8 steps) on 16 vCPUs (AMD EPYC), summing to 8.2 min.", "r²SCAN single point with band energies, 2 runs (58 atoms, 48 k-points, spin-polarised): 91 s (bands at 25 k-points) and 1.8 min (bands at 75 k-points) on 16 vCPUs (AMD EPYC).", "Together these used 17 vCPU-hours."]}}